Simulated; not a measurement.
{"material": "amorphous C₅₁Si₃₁N₁₈ at 2.903 g/cm³", "nominal_atomic_percent": {"C": 51.0, "N": 18.0, "Si": 31.0}, "how_its_cells_were_made": "Learned potentials (NEPs) cooled 6 melts of about 100 atoms (starting temperature 4400 to 4800 K) at 9.6 to 39 K/ps, at the stated density. Of several coolings of each, the amorphous one of lowest energy was annealed by the learned potential PET-MAD. The amorphous ones were 6 from NEP89. VASP, in r²SCAN+rVV10 without spin, then relaxed each glass's atoms at 0 K. Springs hindered gas molecules from forming while it was hot. The density is an input. So fast a quench leaves far more dangling bonds than a real film has, and the composition may really crystallise or unmix.", "cells": 6, "density": {"method": "It's an input.", "g_per_cm3": 2.9}, "pressure": {"method": "The static pressure at that density, in r²SCAN+rVV10 by our DFT code.", "known_error": "It was within 1.5 GPa of VASP's in 19 films. It depends on the quench, and isn't a prediction of a deposited film's stress.", "gpa": 0.2}, "thermal_conductivity": {"method": "Calculated by the harmonic theory of Allen and Feldman, in r²SCAN+rVV10 without spin, by our plane-wave PAW DFT code. That relaxed each cell's atoms again at its volume, to 0.003 eV/Å, and found its force constants by perturbation theory, at 500 eV and the k-point (¼, ¼, ¼). They were interpolated to 4×4×4 wavevectors, with the long-ranged forces of the Born charges. Those forces are left out in cells 1, 3, 4 and 6, and the levels there are smeared by 0.05 eV. A mode's diffusivity sums its couplings to the others by the heat flux, and we gave that sum's delta function a Gaussian's standard deviation of 2 to 2.1 meV, which is four spacings of the lower half of the modes. The modes have Bose–Einstein statistics, and the structure is frozen at every temperature. Anharmonicity, the long free paths of sound waves, any electrons' heat and a film's interfaces are left out.", "known_error": "It failed its check, and can read far too low. For 17 films of silicon nitride, silicon and carbon at room temperature, it gave a median 0.7 of the measured value, and 0.4 to 1.0 for eight in ten. It told them apart no better than one constant does. Hydrogenated silicon came out at a third of the measured value, and a bulk diamond-like carbon at under a tenth. Three carbon films read 0.8 to 1.5 at room temperature, and 0.4 to 0.9 at 100 K.", "numerical_tests": "In tests on ten networks' cells, more k-points moved the value at 300 K by 1% or less, and the Born charges' forces by up to 3%. Twice the atoms raised silicon's by 11%. VASP's force constants, with our own sum, agreed within about 1% in one cell.", "cautions": ["Some of these results are doubtful; see the notes after them."], "at_300_k_w_per_m_k": 1.41, "its_standard_error_over_the_cells": 0.01, "by_cell_at_300_k_w_per_m_k": {"1": 1.38, "2": 1.43, "3": 1.37, "4": 1.42, "5": 1.42, "6": 1.42}, "thermal_diffusivity_at_300_k_mm2_per_s": 0.671, "by_temperature_w_per_m_k": {"100 K": 0.497, "150 K": 0.827, "200 K": 1.08, "250 K": 1.27, "300 K": 1.41, "400 K": 1.58, "500 K": 1.69, "600 K": 1.75}, "notes_on_the_results": {"cautions": ["In cells 1, 3, 4 and 5, halving or doubling the Gaussian changes the value at 300 K by 10 to 12%.", "In every cell, halving or doubling the Gaussian changes the value at 100 K by 23 to 29%.", "Cell 6: Its response to a field was very uneven, or off by over 10% by the program's estimate, so it was run again without the field."]}}, "minimum_thermal_conductivity": {"method": "Cahill and Pohl's formula, for comparison, with the speeds of sound from Voigt's averages of VASP's r²SCAN+rVV10 elastic constants. For those a learned potential proposed how the ions follow a strain.", "known_error": "For 17 films, the value at 300 K was a median 0.75 of the measured one, and 0.55 to 1.5 for eight in ten. It told them apart no better than one constant does.", "longitudinal_and_transverse_speeds_km_per_s": [11.1, 6.5], "at_300_k_w_per_m_k": 1.7, "at_high_temperature_w_per_m_k": 2.9}, "thermodynamics": {"method": "Our harmonic sums over the same r²SCAN+rVV10 modes of our DFT code, at constant volume.", "known_error": "They weren't checked against measurements. They leave out anharmonicity, expansion, the glass transition and the configurational entropy.", "heat_capacity_j_per_g_k": {"100 K": 0.142, "150 K": 0.298, "200 K": 0.454, "250 K": 0.597, "300 K": 0.722, "400 K": 0.917, "500 K": 1.05, "600 K": 1.14}, "vibrational_entropy_at_300_k_j_per_k_and_mole_of_atoms": 8.46, "zero_point_energy_mev_per_atom": 124.0}, "vibrations": {"method": "Our sums over the same harmonic r²SCAN+rVV10 modes and Allen–Feldman diffusivities of our DFT code, with the cells pooled. A participation ratio is 1 where all atoms share a mode's energy equally.", "known_error": "They weren't checked against measurements. In four cells of various glasses, VASP's wavenumbers agreed within about 5 cm⁻¹ (root mean square). So small a cell describes the lowest band poorly, and overstates a localised mode's participation ratio.", "columns": ["per cent of the modes", "their mean diffusivity in mm²/s", "per cent of the conductivity at 300 K", "their mean participation ratio at Γ", "per cent of the infrared intensity at Γ, by the Born charges of cells 2 and 5"], "by_wavenumber_per_cm": {"0 to 100": [0.5, 4.799, 6.6, 0.07, 0.0], "100 to 200": [4.2, 1.565, 18.4, 0.39, 0.5], "200 to 300": [9.8, 0.903, 23.1, 0.43, 1.6], "300 to 400": [12.1, 0.758, 21.6, 0.42, 3.7], "400 to 500": [11.0, 0.61, 13.8, 0.45, 7.0], "500 to 600": [9.5, 0.48, 7.8, 0.43, 8.3], "600 to 700": [9.8, 0.331, 4.6, 0.39, 8.7], "700 to 800": [9.2, 0.178, 1.8, 0.27, 14.3], "800 to 900": [9.3, 0.147, 1.2, 0.22, 19.5], "900 to 1000": [8.3, 0.125, 0.7, 0.18, 16.8], "1000 to 1100": [6.2, 0.078, 0.2, 0.13, 7.3], "1100 to 1200": [3.6, 0.035, 0.0, 0.09, 2.9], "1200 to 1300": [2.0, 0.02, 0.0, 0.07, 2.9], "1300 to 1400": [1.7, 0.011, 0.0, 0.05, 1.5], "1400 to 1500": [1.9, 0.012, 0.0, 0.04, 2.7], "1500 to 1600": [0.6, 0.007, 0.0, 0.03, 0.8], "1600 to 1700": [0.5, 0.002, 0.0, 0.03, 0.5], "1800 to 1900": [0.1, 0.006, 0.0, 0.02, 1.0]}}, "run_times": ["r²SCAN+rVV10 relaxation, perturbation theory and Allen–Feldman sums in our DFT code, 4 runs (100 atoms): 413 to 512 s each on 16 vCPUs (AMD EPYC).", "r²SCAN+rVV10 relaxation, perturbation theory with a field and Allen–Feldman sums in our DFT code, 3 runs (100 atoms): 519 to 543 s each on 16 vCPUs (AMD EPYC)."]}